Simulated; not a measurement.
{"formula": "Ti2Fe2Pt2GaAl", "space_group": "P-4m2", "property": "relaxed structure and formation energy", "method": {"name": "r²SCAN", "program": "dft", "known_error": "On magnetic metals in our tests, it missed measured formation enthalpies by 0.08 eV per atom and volumes by 2% on average. Its competing phases and elements may have used any of our builds. Put on one zero, their energies agreed within 0.13 meV per atom in nine of ten, but about one magnetic run in fifty ended in another state."}, "notes": ["The values with spin–orbit coupling rest on a further run, with no atom moved and the spins started along c. All the others leave it out.", "The hull is built from a list of measured and predicted phases of these elements, in the same method. Most of those were relaxed by a learned potential and then loosely by DFT, which in a few left the potential's cell as it was.", "In our tests the cohesive energies of 22 transition metals missed by 0.4 eV per atom on average, and a compound carries its elements' errors in proportion.", "The states at the Fermi level are averaged over about 0.1 eV.", "A label such as Ti1 counts that element's sites, in the structure's order.", "Our list of phases has no other structure of this formula, so none was compared.", "r²SCAN puts the magnetic metals Cr, Fe and Co too low in energy beside many of their compounds, so one that has been made can seem unstable, most of all where that element is among its competing phases. In our tests, the formation energies of CoSb, Co₂P, Zr₂Co, HfCo₂, FeGe, FeSi and Cr₃Si lay about 0.1 to 0.2 eV per atom above measured ones, but those of Pt's alloys with Cr or Fe (CrPt₃, FePt, FePt₃ and Fe₃Pt) lay about as far below.", "r²SCAN can give a metal moments that are too large, or that the real one lacks, and can choose the wrong order."], "caution": "Some of these results are doubtful; see the notes after them.", "values": {"formation_energy_eV_per_atom": -0.692, "energy_above_hull_meV_per_atom": 22, "cohesive_energy_eV_per_atom": 5.25, "band_gap_eV": 0.0, "states_at_fermi_level_per_eV_per_atom": 0.32, "unenhanced_sommerfeld_coefficient_mJ_per_K2_per_mol_of_atoms": 0.76, "density_g_per_cm3": 10.33, "volume_Å3_per_atom": 13.95, "magnetic_order": "antiferromagnetic", "kind_of_order_is_decided_in_this_method": true, "net_moment_μB_per_formula_unit": 0.0, "formation_energy_with_spin_orbit_eV_per_atom": -0.689, "band_gap_with_spin_orbit_eV": 0.0, "states_at_fermi_level_with_spin_orbit_per_eV_per_atom": 0.33, "dimensions_of_bonding": 3, "is_polar": false, "nearest_neighbours_Å": {"Pt–Al": 2.61, "Ti–Pt": 2.61, "Fe–Ga": 2.62, "Ti–Fe": 2.62}, "neighbours": {"Ti1": "4 Fe at 2.62 Å, 4 Pt at 2.65 Å, 2 Al at 3.03 Å and 4 Ga at 3.04 Å", "Ti2": "4 Pt at 2.61 Å, 4 Fe at 2.64 Å, 2 Ga at 3.03 Å and 4 Al at 3.04 Å", "Fe": "4 Ti (2 at 2.62 and 2 at 2.64 Å), 2 Ga at 2.62 Å, 2 Al at 2.64 Å and 6 Pt (1 at 3.01, 4 at 3.04 and 1 at 3.05 Å)", "Pt": "4 Ti (2 at 2.61 and 2 at 2.65 Å), 2 Al at 2.61 Å, 2 Ga at 2.65 Å and 6 Fe (1 at 3.01, 4 at 3.04 and 1 at 3.05 Å)", "Ga": "4 Fe at 2.62 Å, 4 Pt at 2.65 Å and 6 Ti (2 at 3.03 and 4 at 3.04 Å)", "Al": "4 Pt at 2.61 Å, 4 Fe at 2.64 Å and 6 Ti (2 at 3.03 and 4 at 3.04 Å)"}, "lowest_mixture_of_other_formulas": [{"formula": "TiPtGa", "space_group": "P-62c", "share_of_atoms": 0.375, "formation_energy_eV_per_atom": -0.909, "structure_is_by_analogy": true}, {"formula": "TiPtAl", "space_group": "P-62c", "share_of_atoms": 0.375, "formation_energy_eV_per_atom": -0.994, "structure_is_by_analogy": true}, {"formula": "Fe", "share_of_atoms": 0.25}], "energy_above_that_mixture_meV_per_atom": 22}, "structure": {"cell": {"a": 4.293, "c": 6.058}, "sites": [["Ti", "1a", 0, 0, 0], ["Ti", "1c", 0.5, 0.5, 0.5], ["Fe", "2g", 0, 0.5, 0.2476], ["Pt", "2g", 0, 0.5, 0.7448], ["Ga", "1b", 0.5, 0.5, 0], ["Al", "1d", 0, 0, 0.5]], "relaxed_in": "r²SCAN", "before_relaxation": {"source": "a calculated one from the Open Quantum Materials Database", "space_group": "P-4m2", "cell": {"a": 4.29, "c": 6.072}, "sites": [["Ti", "1a", 0, 0, 0], ["Ti", "1c", 0.5, 0.5, 0.5], ["Fe", "2g", 0, 0.5, 0.2506], ["Pt", "2g", 0, 0.5, 0.7467], ["Ga", "1b", 0.5, 0.5, 0], ["Al", "1d", 0, 0, 0.5]]}}, "notes_on_the_results": {"notes": ["DFT reaches this structure both by itself and after a learned potential has taken the relaxation's first steps. No distortion of lower symmetry was looked for, except any that an order of spins or orbitals brings, so the crystal may be unstable against one.", "The formation energy is relative to ω-Ti (lower in r²SCAN than its usual form), ferromagnetic bcc Fe, fcc Pt, α-Ga and fcc Al.", "In its magnetic order, a distortion strains the crystal by up to 0.3%, which is averaged out in the structure that is given."]}, "run_times": {"relaxation_and_ground_state": ["The learned potential PET-OMat, first guess at the structure, which DFT may not use (8 atoms): 11 s on 4 vCPUs (AMD EPYC).", "r²SCAN single point, 5 runs (8 atoms, spin-polarised): from 29 s to 1.8 min (both of those: 96 k-points) on 4 vCPUs (AMD EPYC), summing to 5.2 min.", "r²SCAN relaxation, 4 runs (spin-polarised): from 15 s (8 atoms, 360 k-points, 5 steps) to 61 s (16 atoms, 392 k-points, 5 steps) on 16 vCPUs (AMD EPYC), summing to 1.9 min.", "r²SCAN relaxation (8 atoms, 150 k-points, spin-polarised, 4 steps): 24 s on 4 vCPUs (AMD EPYC).", "r²SCAN single point, 10 runs: from 13 s (8 atoms, 392 k-points, light settings) to 53 s (8 atoms, 768 k-points, spin-polarised) on 4 vCPUs (AMD EPYC), summing to 4.1 min.", "r²SCAN single point, 9 runs (spin-polarised): from 13 s (16 atoms, 200 k-points, light settings) to 40 s (16 atoms, 392 k-points) on 16 vCPUs (AMD EPYC), summing to 3.4 min.", "r²SCAN single point with band energies (16 atoms, 392 k-points, bands at 184 k-points, spin-polarised): 87 s on 16 vCPUs (AMD EPYC).", "r²SCAN single point with density of states (16 atoms, 5×5×5 k-mesh, 10×10×10 k-mesh for the density of states, spin-polarised): 54 s on 16 vCPUs (AMD EPYC).", "r²SCAN+SOC single point with density of states (16 atoms, 5×5×5 k-mesh, 10×10×10 k-mesh for the density of states): 1.7 min on 16 vCPUs (AMD EPYC).", "Together these used 3.1 vCPU-hours."]}}